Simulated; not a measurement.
{"formula": "Li2Cd3Br8", "space_group": "C2/m", "property": "band gap", "method": {"name": "HSE06, without phonons or spin–orbit coupling, but for the values that name the coupling", "program": "dft", "known_error": "In our tests on 31 oxides and halides of Zn, Cd, Ga, In, Ge, Sn or Sb, HSE06's gap was nearly always narrower than the measured one, by 0.55 eV on average."}, "notes": ["Coordinates of k are in the reciprocal axes of the conventional cell."], "structure": {"cell": {"a": 13.518, "b": 8.092, "c": 6.939, "beta": 110.42}, "sites": [["Li", "4i", 0.3335, 0, 0.8801], ["Cd", "2a", 0, 0, 0], ["Cd", "4h", 0, 0.2617, 0.5], ["Br", "4i", 0.1243, 0, 0.7475], ["Br", "4i", 0.3704, 0, 0.2602], ["Br", "8j", 0.1224, 0.2364, 0.2599]], "relaxed_in": "r²SCAN+rVV10", "starting_structure": "a calculated one from the Alexandria database"}, "values": {"band_gap_eV": 3.95, "gap_type": "indirect", "valence_top_at": "zone-boundary point k = (0, 0, 0.5)", "conduction_bottom_at": "Γ", "least_direct_gap_eV": 4.02, "least_direct_gap_at": "Γ", "band_gap_with_spin_orbit_eV": 3.86}, "ground_state": {"method": "r²SCAN+rVV10", "program": "dft", "energy_above_hull_meV_per_atom": 28, "band_gap_eV": 3.29, "magnetic_order": "none"}, "notes_on_the_results": {"notes": ["The gap with spin–orbit coupling is HSE06's, less the 0.09 eV that the coupling takes from the gap in r²SCAN on this structure."]}, "run_times": {"this_property": ["HSE06 single point with band energies (13 atoms, 3×3×3 k-mesh, bands at 7 k-points): 39 s on 16 vCPUs (Intel Xeon).", "r²SCAN single point (13 atoms, 30 k-points): 8 s on 4 vCPUs (Intel Xeon).", "r²SCAN single point (13 atoms, 126 k-points): 14 s on 16 vCPUs (Intel Xeon).", "r²SCAN single point with band energies (13 atoms, 30 k-points, bands at 77 k-points): 17 s on 16 vCPUs (Intel Xeon).", "r²SCAN single point with band energies (13 atoms, 30 k-points, bands at 34 k-points): 23 s on 4 vCPUs (Intel Xeon).", "r²SCAN+SOC single point with band energies (13 atoms, 30 k-points, with a search for the band edges over many further k-points): 28 s on 16 vCPUs (Intel Xeon).", "Together these used 28 vCPU-minutes.", "Of these, the runs added for a study of the band edges with spin–orbit coupling (methods run: r²SCAN, r²SCAN+SOC) used 18 vCPU-minutes.", "A calculation may also rest on runs that weren't added for it."]}}